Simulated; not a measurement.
{"material": "YNi on ZnSe(001)", "family": "metallic compounds on III–V and II–VI semiconductors", "design": {"semiconductor": "ZnSe", "face": "(001)", "contact": "YNi"}, "name": "YNi on ZnSe(001)", "semiconductor": "ZnSe", "semiconductor_face": "(001)", "contact": "YNi", "contact_structure": "relaxed from COD 2106095", "contact_space_group": "Pnma", "spin": "none, so any magnetic order is left out", "terminating_element": null, "segregated_element": null, "method": "Periodic cells of alternating semiconductor and contact, each with two interfaces and its own orientation of the contact, which takes the strain. The learned potential PET-MAD chose each cell's endings and arrangement. Our DFT code then relaxed all but the semiconductor's middle in r²SCAN (PAW, 480 eV). A barrier joins r²SCAN's Fermi level to the bulk's HSE06 band edges through the electrostatic potential in that middle, with spin–orbit coupling in the valence edge. It and the interface energy are means of the cell's two interfaces. The interface energy is against the bulk semiconductor and the strained contact, whose strain energy is the learned potential's, at the chemical potentials given, which are in the middle of any range that is left free, and against the pure element for any added atoms. That with no reservoir has each cell at the potentials that favour it least, of those that the two crystals allow. A relaxation has settled once its forces are under 0.12 eV/Å and the next step promises under 0.03 eV, or once they are under 0.35 eV/Å and two steps have gained under 0.03 eV.", "check_against_measurements": {"summary": "This method failed its comparison with measurements on such contacts. Against 47 published barriers of cleanly laid contacts on III–V crystals, nearly all pure metals and two on an antimony-covered face, it was 0.30 eV off (root mean square), and 0.19 eV too low on average. The difference between two contacts on one crystal was 0.22 eV off, which is worse than the 0.17 eV of predicting none, though the difference between two semiconductors under one metal did beat that. These compounds, the ordered alloys and interface energies are unchecked. So these values are this method's, and aren't known to be a real contact's.", "properties": {}}, "notes": ["every interface is clean and at 0 K; the search lets the outer 3 to 4 Å of each crystal mix, which for a reactive metal can take up most or all of the contact, as that may be only 11 Å thick", "the search is short and can miss the lowest arrangement, and the barriers have no image lowering or band bending", "the k-mesh is shifted to leave out the zone's centre, so states at a band's very edge aren't sampled; a negative barrier means that the Fermi level lies in the band, and its size is rough", "VASP supplied the band edges' small steps from the k-mesh to the true extrema, and the spin–orbit shift", "the comparison with measurements above has no II–VI crystal; in a separate one, electron barriers on ZnS, ZnTe and CdTe were nearly 0.4 eV too low"], "caution": "Some of these results are doubtful; see the notes after them.", "electron_barrier_eV": 0.63, "hole_barrier_eV": 1.66, "hse06_band_gap_eV": 2.29, "interface_energy_J_per_m2": -1.35, "interface_energy_with_no_reservoir_J_per_m2": -0.53, "values_are": "means over the cells", "cells_without_a_result": 0, "barrier_standard_error_eV": 0.1, "barrier_standard_error_is": "from the 0.14 eV by which such a contact's cells usually scatter", "chemical_potentials_against_the_elements_eV": {"Zn": -0.85, "Se": -0.85, "Y": -0.39, "Ni": -0.39}, "cells": [{"contact_face": "(100)", "contact_strains_percent": [4.4, 3.3], "area_angstrom2": 96.3, "formula": "Ni24Se56Y33Zn48", "electron_barrier_eV": 0.58, "hole_barrier_eV": 1.71, "interface_energy_J_per_m2": -1.36, "k_mesh": [6, 2, 1], "largest_force_eV_per_angstrom": 0.104, "relaxation_settled": true, "thickest_mixed_layer_angstrom": 5.0, "contact_atoms": 57, "contact_atoms_over_3.6_angstrom_from_the_semiconductors": 25, "structure_from_the_learned_potential": {"lattice_angstrom": [[4.007, 4.007, 0.0], [-12.022, 12.022, 0.0], [-5.993, 5.143, 37.518]], "species": ["Ni", "Ni", "Se", "Ni", "Ni", "Ni", "Ni", "Ni", "Se", "Y", "Ni", "Y", "Se", "Y", "Zn", "Y", "Y", "Se", "Zn", "Se", "Zn", "Se", "Se", "Y", "Y", "Zn", "Y", "Zn", "Zn", "Se", "Se", "Se", "Se", "Se", "Se", "Zn", "Zn", "Zn", "Zn", "Zn", "Zn", "Se", "Se", "Se", "Se", "Se", "Se", "Zn", "Zn", "Zn", "Zn", "Zn", "Zn", "Se", "Se", "Se", "Se", "Se", "Se", "Zn", "Zn", "Zn", "Zn", "Zn", "Zn", "Se", "Se", "Se", "Se", "Se", "Se", "Zn", "Zn", "Zn", "Zn", "Zn", "Zn", "Se", "Se", "Se", "Se", "Se", "Se", "Zn", "Zn", "Zn", "Zn", "Zn", "Zn", "Se", "Se", "Se", "Se", "Se", "Se", "Zn", "Zn", "Zn", "Zn", "Zn", "Zn", "Se", "Se", "Se", "Se", "Se", "Se", "Zn", "Zn", "Zn", "Zn", "Zn", "Zn", "Y", "Se", "Se", "Se", "Se", "Se", "Se", "Se", "Y", "Y", "Y", "Y", "Y", "Y", "Y", "Y", "Ni", "Ni", "Ni", "Ni", "Ni", "Ni", "Ni", "Ni", "Y", "Y", "Y", "Y", "Y", "Y", "Y", "Y", "Ni", "Ni", "Ni", "Ni", "Ni", "Ni", "Ni", "Ni", "Y", "Y", "Y", "Y", "Y", "Y", "Y", "Y"], "cartesian_positions_angstrom": [[-9.426, 14.254, -15.026], [-3.451, 8.296, -15.354], [-0.585, 5.45, -15.358], [-6.195, 11.525, -15.115], [-7.069, 14.144, -14.614], [-2.986, 5.784, -14.955], [-5.71, 8.853, -14.679], [-8.955, 11.829, -14.206], [-1.075, 1.764, -14.371], [-3.54, 10.692, -13.925], [-4.727, 6.89, -13.767], [-1.241, 7.838, -13.677], [-7.173, 10.203, -13.398], [0.87, 3.854, -13.499], [-8.835, 13.832, -12.701], [-5.916, 13.014, -12.688], [-11.385, 12.301, -12.604], [-3.326, 5.624, -12.372], [-3.944, 8.379, -12.034], [0.52, 6.226, -11.814], [-8.645, 11.664, -11.518], [-4.06, 11.482, -11.252], [-0.006, 2.642, -11.069], [-5.719, 6.098, -10.706], [-6.31, 9.824, -10.579], [-9.648, 14.112, -10.259], [-1.556, 5.506, -10.311], [-9.918, 10.231, -9.911], [-1.979, 1.973, -9.831], [-1.956, 7.906, -8.744], [2.1, 3.95, -8.556], [-6.093, 12.071, -8.601], [-10.029, 12.237, -8.521], [-5.992, 7.931, -8.511], [-2.068, 3.829, -8.248], [-3.971, 8.025, -7.144], [-4.08, 12.018, -7.137], [-11.985, 12.067, -7.059], [-8.015, 12.065, -7.086], [-0.166, 8.004, -7.005], [0.106, 3.957, -7.052], [-8.02, 10.022, -5.712], [-8.011, 14.06, -5.673], [-4.012, 6.034, -5.692], [-3.997, 10.009, -5.715], [0.01, 2.004, -5.63], [-0.014, 5.975, -5.667], [-2.004, 10.018, -4.25], [-6.011, 10.018, -4.25], [2.004, 6.011, -4.25], [-2.004, 6.011, -4.25], [-6.011, 14.025, -4.25], [2.004, 2.004, -4.25], [-6.011, 8.014, -2.834], [-6.011, 12.022, -2.834], [-2.004, 4.007, -2.834], [-2.004, 8.014, -2.834], [-10.018, 12.022, -2.834], [2.004, 4.007, -2.834], [0.0, 8.014, -1.417], [-4.007, 8.014, -1.417], [4.007, 4.007, -1.417], [0.0, 4.007, -1.417], [-4.007, 12.022, -1.417], [-8.014, 12.022, -1.417], [-4.007, 6.011, 0.0], [-4.007, 10.018, 0.0], [0.0, 2.004, 0.0], [0.0, 6.011, 0.0], [-8.014, 10.018, 0.0], [-8.014, 14.025, 0.0], [2.004, 6.011, 1.417], [-2.004, 6.011, 1.417], [-6.011, 14.025, 1.417], [2.004, 2.004, 1.417], [-2.004, 10.018, 1.417], [-6.011, 10.018, 1.417], [-2.004, 4.007, 2.834], [-2.004, 8.014, 2.834], [-10.018, 12.022, 2.834], [2.004, 4.007, 2.834], [-6.011, 8.014, 2.834], [-6.011, 12.022, 2.834], [4.007, 4.007, 4.25], [0.0, 4.007, 4.25], [-4.007, 12.022, 4.25], [-8.014, 12.022, 4.25], [0.0, 8.014, 4.25], [-4.007, 8.014, 4.25], [-0.005, 1.984, 5.692], [0.008, 5.993, 5.698], [-8.044, 10.033, 5.681], [-8.121, 14.021, 5.68], [-3.925, 6.018, 5.641], [-3.987, 10.032, 5.689], [-10.111, 10.113, 7.003], [-1.907, 9.966, 6.989], [-6.023, 10.142, 7.042], [2.024, 5.934, 7.107], [-1.987, 5.909, 7.124], [-10.094, 13.959, 7.188], [-5.854, 8.032, 8.442], [-6.069, 12.178, 8.448], [-1.869, 8.02, 8.483], [1.909, 3.955, 8.582], [-2.022, 3.901, 8.586], [-10.154, 11.918, 8.663], [-0.122, 4.71, 9.921], [-3.952, 11.874, 9.736], [-8.016, 11.902, 9.915], [0.061, 7.087, 9.946], [-8.201, 15.756, 10.078], [-4.775, 9.661, 10.18], [-5.782, 5.875, 10.535], [-7.049, 9.989, 11.241], [-8.888, 13.751, 11.396], [-3.633, 7.667, 11.464], [-0.782, 1.208, 12.178], [-3.949, 4.219, 12.324], [-9.846, 9.938, 12.981], [-2.931, 10.934, 12.912], [1.206, 3.089, 13.109], [-1.855, 6.127, 13.138], [-7.822, 11.945, 13.4], [-4.954, 9.008, 13.61], [-2.303, 2.635, 14.215], [-11.466, 11.717, 14.322], [-5.216, 5.508, 14.632], [-8.284, 8.533, 14.759], [-0.365, 4.575, 15.033], [-9.543, 13.654, 15.255], [-3.255, 7.433, 15.432], [-6.336, 10.557, 15.538], [0.1, 2.216, 15.69], [-2.68, 5.045, 15.768], [-8.913, 11.158, 15.902], [-5.77, 7.966, 16.118], [-3.861, 9.87, 17.024], [-7.056, 13.061, 16.836], [1.968, 4.073, 16.789], [-0.834, 6.876, 16.899], [-4.332, 6.369, 17.946], [-7.406, 9.492, 17.915], [-10.58, 12.55, 17.712], [-1.467, 3.469, 17.829], [-2.296, 8.451, 18.891], [-5.376, 11.563, 18.714], [-8.533, 14.588, 18.671], [0.627, 5.544, 18.886], [-6.81, 7.056, 19.334], [-9.879, 10.042, 19.207], [-0.98, 1.054, 19.263], [-3.877, 3.941, 19.363], [-4.659, 8.998, 20.356], [-7.944, 12.18, 20.166], [1.122, 3.1, 20.328], [-1.794, 6.063, 20.493], [-5.256, 5.548, 21.387], [-8.426, 8.513, 21.215], [-11.34, 11.513, 21.064], [-2.4, 2.642, 21.46]]}, "structure_relaxed_in_r2scan": {"lattice_angstrom": [[4.007, 4.007, 0.0], [-12.022, 12.022, 0.0], [-6.04, 5.112, 37.521]], "species": ["Ni", "Ni", "Se", "Ni", "Ni", "Ni", "Ni", "Ni", "Se", "Y", "Ni", "Y", "Se", "Y", "Zn", "Y", "Y", "Se", "Zn", "Se", "Zn", "Se", "Se", "Y", "Y", "Zn", "Y", "Zn", "Zn", "Se", "Se", "Se", "Se", "Se", "Se", "Zn", "Zn", "Zn", "Zn", "Zn", "Zn", "Se", "Se", "Se", "Se", "Se", "Se", "Zn", "Zn", "Zn", "Zn", "Zn", "Zn", "Se", "Se", "Se", "Se", "Se", "Se", "Zn", "Zn", "Zn", "Zn", "Zn", "Zn", "Se", "Se", "Se", "Se", "Se", "Se", "Zn", "Zn", "Zn", "Zn", "Zn", "Zn", "Se", "Se", "Se", "Se", "Se", "Se", "Zn", "Zn", "Zn", "Zn", "Zn", "Zn", "Se", "Se", "Se", "Se", "Se", "Se", "Zn", "Zn", "Zn", "Zn", "Zn", "Zn", "Se", "Se", "Se", "Se", "Se", "Se", "Zn", "Zn", "Zn", "Zn", "Zn", "Zn", "Y", "Se", "Se", "Se", "Se", "Se", "Se", "Se", "Y", "Y", "Y", "Y", "Y", "Y", "Y", "Y", "Ni", "Ni", "Ni", "Ni", "Ni", "Ni", "Ni", "Ni", "Y", "Y", "Y", "Y", "Y", "Y", "Y", "Y", "Ni", "Ni", "Ni", "Ni", "Ni", "Ni", "Ni", "Ni", "Y", "Y", "Y", "Y", "Y", "Y", "Y", "Y"], "cartesian_positions_angstrom": [[-9.398, 14.212, -15.035], [-3.426, 8.327, -15.381], [-0.556, 5.445, -15.324], [-6.17, 11.508, -15.143], [-7.05, 14.103, -14.593], [-3.006, 5.806, -14.991], [-5.71, 8.876, -14.739], [-8.871, 11.859, -14.22], [-1.037, 1.74, -14.406], [-3.538, 10.677, -13.908], [-4.709, 6.967, -13.778], [-1.241, 7.857, -13.695], [-7.121, 10.208, -13.399], [0.902, 3.834, -13.469], [-8.796, 13.849, -12.671], [-5.882, 13.01, -12.716], [-11.361, 12.32, -12.57], [-3.403, 5.649, -12.325], [-3.911, 8.345, -11.995], [0.5, 6.222, -11.818], [-8.618, 11.646, -11.553], [-4.052, 11.512, -11.214], [-0.069, 2.668, -11.046], [-5.765, 6.056, -10.65], [-6.294, 9.856, -10.556], [-9.668, 14.172, -10.335], [-1.585, 5.449, -10.34], [-9.997, 10.254, -9.975], [-2.017, 1.969, -9.814], [-1.956, 7.861, -8.713], [2.074, 3.955, -8.527], [-6.1, 12.094, -8.583], [-10.032, 12.236, -8.515], [-5.993, 7.944, -8.48], [-2.07, 3.828, -8.207], [-3.96, 8.023, -7.154], [-4.091, 12.027, -7.144], [-11.977, 12.063, -7.078], [-8.031, 12.067, -7.102], [-0.174, 8.0, -7.005], [0.104, 3.948, -7.045], [-8.02, 10.027, -5.691], [-8.012, 14.058, -5.655], [-4.015, 6.031, -5.676], [-3.997, 10.01, -5.701], [0.01, 1.994, -5.613], [-0.016, 5.973, -5.645], [-2.004, 10.018, -4.25], [-6.011, 10.018, -4.25], [2.004, 6.011, -4.25], [-2.004, 6.011, -4.25], [-6.011, 14.025, -4.25], [2.004, 2.004, -4.25], [-6.011, 8.014, -2.834], [-6.011, 12.022, -2.834], [-2.004, 4.007, -2.834], [-2.004, 8.014, -2.834], [-10.018, 12.022, -2.834], [2.004, 4.007, -2.834], [0.0, 8.014, -1.417], [-4.007, 8.014, -1.417], [4.007, 4.007, -1.417], [0.0, 4.007, -1.417], [-4.007, 12.022, -1.417], [-8.014, 12.022, -1.417], [-4.007, 6.011, 0.0], [-4.007, 10.018, 0.0], [0.0, 2.004, 0.0], [0.0, 6.011, 0.0], [-8.014, 10.018, 0.0], [-8.014, 14.025, 0.0], [2.004, 6.011, 1.417], [-2.004, 6.011, 1.417], [-6.011, 14.025, 1.417], [2.004, 2.004, 1.417], [-2.004, 10.018, 1.417], [-6.011, 10.018, 1.417], [-2.004, 4.007, 2.834], [-2.004, 8.014, 2.834], [-10.018, 12.022, 2.834], [2.004, 4.007, 2.834], [-6.011, 8.014, 2.834], [-6.011, 12.022, 2.834], [4.007, 4.007, 4.25], [0.0, 4.007, 4.25], [-4.007, 12.022, 4.25], [-8.014, 12.022, 4.25], [0.0, 8.014, 4.25], [-4.007, 8.014, 4.25], [-0.001, 1.986, 5.674], [0.006, 5.996, 5.688], [-8.039, 10.033, 5.665], [-8.124, 14.021, 5.662], [-3.92, 6.017, 5.631], [-3.981, 10.028, 5.678], [-10.112, 10.112, 6.996], [-1.9, 9.989, 7.001], [-6.021, 10.131, 7.056], [2.032, 5.945, 7.113], [-1.989, 5.923, 7.149], [-10.095, 13.968, 7.199], [-5.858, 8.032, 8.432], [-6.077, 12.172, 8.425], [-1.869, 8.046, 8.469], [1.92, 3.963, 8.567], [-2.007, 3.911, 8.581], [-10.163, 11.921, 8.627], [-0.102, 4.788, 9.873], [-3.97, 11.905, 9.732], [-8.032, 11.892, 9.9], [0.052, 7.157, 9.931], [-8.199, 15.752, 10.092], [-4.766, 9.661, 10.198], [-5.788, 5.893, 10.574], [-7.057, 9.966, 11.174], [-8.889, 13.731, 11.36], [-3.643, 7.67, 11.458], [-0.742, 1.182, 12.153], [-3.965, 4.207, 12.262], [-9.844, 9.907, 12.945], [-2.933, 10.932, 12.919], [1.24, 3.058, 13.156], [-1.86, 6.135, 13.205], [-7.826, 11.926, 13.369], [-4.944, 8.995, 13.648], [-2.277, 2.647, 14.195], [-11.445, 11.689, 14.334], [-5.212, 5.496, 14.643], [-8.293, 8.538, 14.764], [-0.35, 4.577, 15.029], [-9.519, 13.636, 15.268], [-3.263, 7.44, 15.447], [-6.334, 10.55, 15.536], [0.104, 2.192, 15.683], [-2.713, 5.022, 15.775], [-8.898, 11.218, 15.887], [-5.732, 7.962, 16.116], [-3.862, 9.895, 17.052], [-7.025, 13.069, 16.847], [1.972, 4.077, 16.768], [-0.826, 6.86, 16.862], [-4.33, 6.387, 17.934], [-7.412, 9.495, 17.896], [-10.555, 12.571, 17.696], [-1.459, 3.469, 17.806], [-2.283, 8.497, 18.92], [-5.359, 11.577, 18.732], [-8.491, 14.61, 18.665], [0.642, 5.581, 18.904], [-6.833, 7.028, 19.336], [-9.929, 10.054, 19.188], [-0.994, 1.024, 19.243], [-3.918, 3.919, 19.346], [-4.67, 8.965, 20.381], [-7.946, 12.174, 20.176], [1.119, 3.08, 20.313], [-1.81, 6.051, 20.483], [-5.232, 5.49, 21.408], [-8.458, 8.51, 21.206], [-11.357, 11.526, 21.064], [-2.436, 2.619, 21.455]]}}, {"contact_face": "(110)", "contact_strains_percent": [3.3, 2.9], "area_angstrom2": 96.3, "formula": "Ni32Se56Y38Zn48", "electron_barrier_eV": 0.68, "hole_barrier_eV": 1.61, "interface_energy_J_per_m2": -1.33, "rough_electron_barriers_at_the_semiconductors_upper_and_lower_faces_from_the_field_in_its_middle_eV": [0.78, 0.59], "k_mesh": [6, 2, 1], "largest_force_eV_per_angstrom": 0.115, "relaxation_settled": true, "thickest_mixed_layer_angstrom": 3.5, "contact_atoms": 70, "contact_atoms_over_3.6_angstrom_from_the_semiconductors": 34, "structure_from_the_learned_potential": {"lattice_angstrom": [[4.007, 4.007, 0.0], [-12.022, 12.022, 0.0], [2.631, -1.501, 39.731]], "species": ["Ni", "Ni", "Ni", "Ni", "Y", "Y", "Y", "Y", "Ni", "Ni", "Ni", "Se", "Zn", "Zn", "Zn", "Y", "Y", "Se", "Se", "Ni", "Y", "Se", "Se", "Se", "Se", "Y", "Y", "Zn", "Zn", "Zn", "Se", "Se", "Se", "Se", "Se", "Se", "Zn", "Zn", "Zn", "Zn", "Zn", "Zn", "Se", "Se", "Se", "Se", "Se", "Se", "Zn", "Zn", "Zn", "Zn", "Zn", "Zn", "Se", "Se", "Se", "Se", "Se", "Se", "Zn", "Zn", "Zn", "Zn", "Zn", "Zn", "Se", "Se", "Se", "Se", "Se", "Se", "Zn", "Zn", "Zn", "Zn", "Zn", "Zn", "Se", "Se", "Se", "Se", "Se", "Se", "Zn", "Zn", "Zn", "Zn", "Zn", "Zn", "Se", "Se", "Se", "Se", "Se", "Se", "Zn", "Zn", "Zn", "Zn", "Zn", "Zn", "Se", "Se", "Se", "Se", "Se", "Se", "Zn", "Zn", "Zn", "Zn", "Y", "Y", "Se", "Se", "Se", "Ni", "Se", "Y", "Y", "Se", "Y", "Zn", "Se", "Ni", "Zn", "Se", "Y", "Ni", "Ni", "Y", "Y", "Y", "Ni", "Ni", "Ni", "Ni", "Y", "Y", "Y", "Y", "Ni", "Ni", "Ni", "Ni", "Y", "Y", "Y", "Y", "Ni", "Ni", "Ni", "Ni", "Y", "Y", "Y", "Y", "Ni", "Ni", "Ni", "Ni", "Y", "Y", "Y", "Y", "Ni", "Ni", "Ni", "Ni", "Y", "Y", "Y", "Y"], "cartesian_positions_angstrom": [[-3.118, 3.345, -15.762], [-8.897, 9.443, -15.702], [-4.191, 8.958, -15.704], [1.603, 3.419, -15.099], [-0.797, 1.662, -15.02], [-6.629, 7.633, -14.899], [-7.685, 14.061, -14.426], [-2.107, 7.751, -14.31], [-9.049, 11.31, -14.284], [-10.29, 13.282, -14.298], [0.506, 5.5, -14.138], [-4.349, 5.871, -13.856], [-4.724, 9.782, -13.551], [-6.91, 11.09, -13.265], [-5.024, 13.014, -13.292], [-2.423, 3.901, -12.984], [1.549, 3.953, -12.278], [-7.237, 7.61, -12.023], [-0.614, 6.14, -12.166], [-3.102, 6.197, -11.893], [-10.246, 12.426, -11.749], [-0.603, 2.145, -11.584], [-3.603, 8.43, -11.64], [-8.14, 14.342, -11.503], [-8.377, 10.533, -11.173], [-5.735, 9.936, -10.63], [-5.476, 5.985, -10.578], [-2.394, 5.828, -9.748], [-6.338, 14.02, -9.614], [-1.749, 2.038, -9.388], [1.921, 3.855, -8.677], [-10.166, 12.182, -8.614], [-5.941, 7.984, -8.567], [-1.881, 7.986, -8.528], [-6.037, 11.921, -8.552], [-1.95, 4.038, -8.221], [-8.149, 12.005, -7.162], [3.922, 3.987, -7.144], [-3.927, 8.058, -7.12], [-7.997, 8.031, -7.122], [0.169, 4.001, -6.987], [-0.049, 8.01, -6.943], [-8.027, 10.027, -5.719], [-8.03, 14.006, -5.725], [-4.001, 6.065, -5.668], [-3.999, 10.042, -5.702], [-0.007, 1.961, -5.672], [0.012, 5.995, -5.619], [-2.004, 10.018, -4.25], [-6.011, 10.018, -4.25], [2.004, 6.011, -4.25], [-2.004, 6.011, -4.25], [-6.011, 14.025, -4.25], [2.004, 2.004, -4.25], [-6.011, 8.014, -2.834], [-6.011, 12.022, -2.834], [-2.004, 4.007, -2.834], [-2.004, 8.014, -2.834], [-10.018, 12.022, -2.834], [2.004, 4.007, -2.834], [0.0, 8.014, -1.417], [-4.007, 8.014, -1.417], [4.007, 4.007, -1.417], [0.0, 4.007, -1.417], [-4.007, 12.022, -1.417], [-8.014, 12.022, -1.417], [-4.007, 6.011, 0.0], [-4.007, 10.018, 0.0], [0.0, 2.004, 0.0], [0.0, 6.011, 0.0], [-8.014, 10.018, 0.0], [-8.014, 14.025, 0.0], [2.004, 6.011, 1.417], [-2.004, 6.011, 1.417], [-6.011, 14.025, 1.417], [2.004, 2.004, 1.417], [-2.004, 10.018, 1.417], [-6.011, 10.018, 1.417], [-2.004, 4.007, 2.834], [-2.004, 8.014, 2.834], [-10.018, 12.022, 2.834], [2.004, 4.007, 2.834], [-6.011, 8.014, 2.834], [-6.011, 12.022, 2.834], [4.007, 4.007, 4.25], [0.0, 4.007, 4.25], [-4.007, 12.022, 4.25], [-8.014, 12.022, 4.25], [0.0, 8.014, 4.25], [-4.007, 8.014, 4.25], [0.011, 2.008, 5.633], [-0.054, 6.013, 5.64], [-7.979, 10.004, 5.697], [-7.994, 14.019, 5.685], [-4.045, 6.013, 5.708], [-4.018, 10.028, 5.726], [-2.034, 2.035, 6.935], [-10.035, 13.957, 7.016], [-2.022, 6.136, 7.083], [-5.972, 13.941, 7.07], [-6.014, 9.904, 7.176], [-6.034, 6.063, 7.19], [-1.861, 3.992, 8.41], [2.109, 4.068, 8.43], [-9.84, 11.984, 8.482], [-6.096, 11.973, 8.6], [-2.154, 8.036, 8.623], [-5.825, 8.009, 8.715], [-3.962, 4.333, 9.53], [-3.961, 11.835, 9.682], [-7.748, 15.241, 9.786], [1.744, 1.843, 10.106], [1.57, 6.016, 10.387], [-6.938, 12.388, 11.328], [-8.194, 9.724, 11.434], [-0.816, 4.74, 11.537], [-4.09, 6.069, 11.485], [-8.678, 14.374, 11.708], [-3.641, 10.059, 11.638], [-1.795, 7.68, 11.693], [-5.757, 8.298, 12.152], [2.873, 4.617, 12.4], [0.667, 2.788, 12.858], [-7.173, 15.116, 13.375], [-9.374, 12.744, 13.249], [-4.882, 5.715, 13.681], [0.132, 5.745, 13.743], [-5.928, 11.318, 13.889], [-2.543, 4.518, 14.129], [-7.391, 13.041, 14.391], [-1.545, 7.429, 14.298], [-8.571, 10.055, 14.351], [-3.301, 10.468, 14.767], [2.73, 4.781, 15.228], [-6.019, 9.076, 15.107], [0.105, 3.487, 15.398], [-7.091, 14.842, 15.9], [-1.052, 8.92, 15.896], [-9.82, 13.394, 16.128], [-3.908, 7.352, 16.037], [-6.417, 11.948, 16.739], [-0.414, 6.142, 16.599], [-9.138, 10.663, 17.215], [-3.044, 4.753, 17.104], [-4.5, 9.874, 17.288], [1.504, 3.999, 17.461], [-7.072, 8.655, 17.743], [-1.077, 2.82, 17.931], [-7.785, 15.37, 18.429], [-1.807, 9.356, 18.433], [1.6, 2.073, 18.9], [-4.41, 8.063, 18.888], [-5.711, 13.366, 19.148], [0.286, 7.417, 19.04], [-8.466, 12.007, 19.648], [-2.458, 6.012, 19.546], [-5.018, 10.685, 20.038], [0.957, 4.735, 20.093], [-7.764, 9.31, 20.516], [-1.799, 3.293, 20.58], [-3.099, 8.648, 20.864], [-9.085, 14.635, 20.797], [-5.672, 7.402, 21.368], [0.264, 1.341, 21.346], [-6.403, 13.955, 21.904], [-0.392, 7.971, 21.702], [-8.976, 12.732, 22.331], [-2.993, 6.693, 22.267], [-4.258, 12.019, 22.514], [1.452, 5.943, 22.627], [-7.042, 10.614, 22.961], [-1.207, 4.52, 22.964], [-3.572, 9.448, 23.642], [2.189, 3.33, 23.314]]}, "structure_relaxed_in_r2scan": {"lattice_angstrom": [[4.007, 4.007, 0.0], [-12.022, 12.022, 0.0], [2.731, -1.527, 39.729]], "species": ["Ni", "Ni", "Ni", "Ni", "Y", "Y", "Y", "Y", "Ni", "Ni", "Ni", "Se", "Zn", "Zn", "Zn", "Y", "Y", "Se", "Se", "Ni", "Y", "Se", "Se", "Se", "Se", "Y", "Y", "Zn", "Zn", "Zn", "Se", "Se", "Se", "Se", "Se", "Se", "Zn", "Zn", "Zn", "Zn", "Zn", "Zn", "Se", "Se", "Se", "Se", "Se", "Se", "Zn", "Zn", "Zn", "Zn", "Zn", "Zn", "Se", "Se", "Se", "Se", "Se", "Se", "Zn", "Zn", "Zn", "Zn", "Zn", "Zn", "Se", "Se", "Se", "Se", "Se", "Se", "Zn", "Zn", "Zn", "Zn", "Zn", "Zn", "Se", "Se", "Se", "Se", "Se", "Se", "Zn", "Zn", "Zn", "Zn", "Zn", "Zn", "Se", "Se", "Se", "Se", "Se", "Se", "Zn", "Zn", "Zn", "Zn", "Zn", "Zn", "Se", "Se", "Se", "Se", "Se", "Se", "Zn", "Zn", "Zn", "Zn", "Y", "Y", "Se", "Se", "Se", "Ni", "Se", "Y", "Y", "Se", "Y", "Zn", "Se", "Ni", "Zn", "Se", "Y", "Ni", "Ni", "Y", "Y", "Y", "Ni", "Ni", "Ni", "Ni", "Y", "Y", "Y", "Y", "Ni", "Ni", "Ni", "Ni", "Y", "Y", "Y", "Y", "Ni", "Ni", "Ni", "Ni", "Y", "Y", "Y", "Y", "Ni", "Ni", "Ni", "Ni", "Y", "Y", "Y", "Y", "Ni", "Ni", "Ni", "Ni", "Y", "Y", "Y", "Y"], "cartesian_positions_angstrom": [[-3.105, 3.353, -15.763], [-8.974, 9.425, -15.71], [-4.277, 8.923, -15.645], [1.608, 3.376, -15.074], [-0.845, 1.678, -15.068], [-6.732, 7.646, -14.892], [-7.772, 14.082, -14.452], [-2.175, 7.727, -14.239], [-9.073, 11.295, -14.341], [-10.356, 13.224, -14.305], [0.497, 5.437, -14.161], [-4.434, 5.846, -13.799], [-4.781, 9.772, -13.512], [-6.991, 11.098, -13.222], [-5.143, 13.052, -13.286], [-2.441, 3.908, -12.996], [1.534, 3.948, -12.281], [-7.392, 7.617, -12.014], [-0.622, 6.126, -12.21], [-3.117, 6.152, -11.896], [-10.222, 12.409, -11.777], [-0.606, 2.127, -11.57], [-3.647, 8.387, -11.624], [-8.135, 14.351, -11.496], [-8.309, 10.63, -11.053], [-5.709, 9.972, -10.582], [-5.508, 6.001, -10.656], [-2.425, 5.801, -9.759], [-6.319, 14.035, -9.612], [-1.669, 2.025, -9.353], [1.93, 3.853, -8.635], [-10.167, 12.198, -8.582], [-5.937, 7.963, -8.567], [-1.876, 7.98, -8.552], [-6.02, 11.95, -8.519], [-1.934, 4.036, -8.208], [-8.149, 12.007, -7.165], [3.924, 3.984, -7.13], [-3.913, 8.047, -7.149], [-7.97, 8.035, -7.12], [0.176, 4.016, -6.968], [-0.055, 8.014, -6.968], [-8.019, 10.028, -5.703], [-8.029, 14.004, -5.703], [-4.002, 6.066, -5.661], [-3.997, 10.032, -5.699], [-0.001, 1.962, -5.648], [0.012, 6.012, -5.603], [-2.004, 10.018, -4.25], [-6.011, 10.018, -4.25], [2.004, 6.011, -4.25], [-2.004, 6.011, -4.25], [-6.011, 14.025, -4.25], [2.004, 2.004, -4.25], [-6.011, 8.014, -2.834], [-6.011, 12.022, -2.834], [-2.004, 4.007, -2.834], [-2.004, 8.014, -2.834], [-10.018, 12.022, -2.834], [2.004, 4.007, -2.834], [0.0, 8.014, -1.417], [-4.007, 8.014, -1.417], [4.007, 4.007, -1.417], [0.0, 4.007, -1.417], [-4.007, 12.022, -1.417], [-8.014, 12.022, -1.417], [-4.007, 6.011, 0.0], [-4.007, 10.018, 0.0], [0.0, 2.004, 0.0], [0.0, 6.011, 0.0], [-8.014, 10.018, 0.0], [-8.014, 14.025, 0.0], [2.004, 6.011, 1.417], [-2.004, 6.011, 1.417], [-6.011, 14.025, 1.417], [2.004, 2.004, 1.417], [-2.004, 10.018, 1.417], [-6.011, 10.018, 1.417], [-2.004, 4.007, 2.834], [-2.004, 8.014, 2.834], [-10.018, 12.022, 2.834], [2.004, 4.007, 2.834], [-6.011, 8.014, 2.834], [-6.011, 12.022, 2.834], [4.007, 4.007, 4.25], [0.0, 4.007, 4.25], [-4.007, 12.022, 4.25], [-8.014, 12.022, 4.25], [0.0, 8.014, 4.25], [-4.007, 8.014, 4.25], [0.056, 2.0, 5.618], [-0.056, 6.016, 5.615], [-7.981, 10.003, 5.678], [-7.966, 14.02, 5.67], [-4.051, 6.021, 5.689], [-4.004, 10.026, 5.715], [-2.018, 2.017, 6.889], [-9.987, 13.929, 7.045], [-2.036, 6.163, 7.082], [-5.957, 14.009, 7.109], [-6.015, 9.913, 7.162], [-6.023, 6.047, 7.215], [-1.836, 4.0, 8.292], [2.095, 4.059, 8.394], [-9.771, 12.006, 8.548], [-6.097, 11.982, 8.559], [-2.145, 8.044, 8.618], [-5.843, 8.024, 8.71], [-3.929, 4.047, 9.59], [-3.996, 11.846, 9.672], [-7.798, 15.444, 9.807], [1.385, 1.969, 10.139], [1.991, 6.111, 10.34], [-7.103, 12.439, 11.247], [-8.269, 9.734, 11.39], [-0.909, 4.66, 11.615], [-4.157, 6.096, 11.57], [-8.791, 14.448, 11.64], [-3.623, 10.072, 11.622], [-1.79, 7.633, 11.711], [-5.776, 8.373, 11.996], [2.706, 4.632, 12.597], [0.594, 2.749, 12.912], [-7.204, 15.11, 13.268], [-9.43, 12.784, 13.182], [-4.87, 5.726, 13.735], [0.093, 5.608, 13.846], [-5.957, 11.32, 13.812], [-2.58, 4.459, 14.212], [-7.428, 13.054, 14.331], [-1.427, 7.404, 14.32], [-8.59, 10.089, 14.307], [-3.302, 10.532, 14.705], [2.731, 4.754, 15.344], [-6.013, 9.114, 15.082], [0.094, 3.474, 15.48], [-7.126, 14.816, 15.849], [-1.054, 8.949, 15.9], [-9.801, 13.339, 16.144], [-3.884, 7.394, 16.004], [-6.417, 11.948, 16.665], [-0.445, 6.147, 16.649], [-9.152, 10.65, 17.17], [-3.121, 4.785, 17.182], [-4.507, 9.884, 17.239], [1.45, 3.909, 17.508], [-7.06, 8.665, 17.71], [-1.122, 2.815, 18.0], [-7.78, 15.331, 18.42], [-1.8, 9.379, 18.424], [1.573, 2.013, 18.901], [-4.413, 8.12, 18.862], [-5.707, 13.354, 19.087], [0.283, 7.441, 19.089], [-8.461, 11.986, 19.604], [-2.478, 6.032, 19.588], [-5.03, 10.696, 20.018], [0.917, 4.728, 20.136], [-7.816, 9.293, 20.535], [-1.853, 3.284, 20.647], [-3.121, 8.682, 20.826], [-9.117, 14.584, 20.77], [-5.69, 7.426, 21.35], [0.247, 1.322, 21.344], [-6.391, 13.944, 21.874], [-0.432, 7.985, 21.769], [-8.952, 12.714, 22.281], [-2.989, 6.772, 22.294], [-4.254, 12.005, 22.519], [1.536, 5.931, 22.649], [-7.043, 10.626, 22.931], [-1.208, 4.504, 23.032], [-3.586, 9.441, 23.644], [2.228, 3.309, 23.308]]}}], "notes_on_the_results": {"notes": ["in cells 1 and 2 the two interfaces together are rich in the semiconductor's anions, as the search could choose among a face's endings and add atoms; a real contact with fewer to draw on could have another barrier", "in all of its cells the two crystals have mixed, so the interface isn't abrupt: the barrier there is that of the mixed layer found, and not of the contact's own crystal and face, and the interface energy includes the heat of that reaction, as far as this thin cell and short search let it go", "the search could add or remove atoms at the chemical potentials given, as if from a reservoir, and the interface energy includes what that gained; had the two crystals been their only source, with pure elements left over, the same cells would give −0.53 J/m², or less if those elements reacted in turn", "the calculated gap is 0.2 to 0.4 eV narrower than the measured one"]}, "run_times": ["structure search with the learned potential PET-MAD, 2 runs (161 to 174 atoms): 878 to 969 s each on 16 vCPUs (AMD EPYC).", "r²SCAN relaxation in our DFT code (161 atoms): 730 s on 16 vCPUs (Intel Xeon).", "r²SCAN single point in our DFT code (161 atoms): 1,516 s on 60 vCPUs (AMD EPYC).", "r²SCAN relaxation in our DFT code (174 atoms): 586 s on 60 vCPUs (AMD EPYC).", "r²SCAN single point in our DFT code (174 atoms): 739 s on 60 vCPUs (AMD EPYC)."]}